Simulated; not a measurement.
{"formula": "CdAl2Br8", "space_group": "C2/m", "property": "refractive index and optical absorption", "method": {"name": "r²SCAN+rVV10 by independent particles, moved to HSE06's gap, without excitons, local fields, phonons or spin–orbit coupling", "program": "dft", "known_error": "In our tests on 54 crystals with direct gaps over 1.2 eV, it missed the refractive index measured below the gap by 3% on average, while Abbe numbers were about a quarter too high, and absorption near the edge was often only half the measured."}, "notes": ["Local fields would lower the index and the absorption most for light polarised perpendicular to its chains.", "The onsets rest on HSE06's gap, which is too narrow in such halides, and leave out excitons, which lower a real edge and so take back part of that error. In our tests on five, that gap lay from 1.5 eV under the measured edge of absorption to 0.3 above it.", "The remaining notes are on the crystal's structure and ground state.", "The gap of a halide in r²SCAN+rVV10 is typically 25 to 35% too narrow, by our tests."], "caution": "The crystal's structure or ground state is in some doubt; see the notes after the results.", "values": {"refractive_index_at_long_wavelengths": 1.83, "electronic_permittivity": 3.33, "refractive_index_at_589_nm": 1.86, "refractive_index_at_589_nm_by_polarisation": {"along b": 1.83, "at 44° from a": 1.87, "at 40° from c": 1.89}, "birefringence_at_long_wavelengths": 0.052, "birefringence_at_589_nm": 0.057, "abbe_number": 31, "onset_of_direct_absorption_at_1_per_μm_eV": 4.59, "onset_above_band_gap_eV": 0.23, "onset_of_direct_absorption_at_10_per_μm_eV": 4.94, "direct_absorption_at_589_nm_per_μm": 0, "efficiency_of_an_ideal_solar_cell_0.5_μm_thick_by_direct_absorption_percent": 0.0}, "structure": {"cell": {"a": 13.517, "b": 8.039, "c": 6.379, "beta": 93.79}, "sites": [["Cd", "2a", 0, 0, 0], ["Al", "4i", 0.1791, 0, 0.6281], ["Br", "4i", 0.1763, 0, 0.2633], ["Br", "4i", 0.3402, 0, 0.7486], ["Br", "8j", 0.0906, 0.2275, 0.75]], "relaxed_in": "r²SCAN+rVV10", "starting_structure": "a calculated one from the Alexandria database"}, "ground_state": {"method": "r²SCAN+rVV10", "program": "dft", "energy_above_hull_meV_per_atom": 7, "magnetic_order": "none"}, "notes_on_the_results": {"notes": ["Every transition is moved up by 0.70 eV, which makes the least direct gap 4.35 eV, as in HSE06. That is also its band gap.", "The transition across r²SCAN+rVV10's least direct gap, at Γ, is forbidden or nearly so: its Kane energy 2|p|²/m is under 0.01 eV. The first transition at that point whose mean Kane energy is 1 eV or more lies 0.27 eV higher.", "Some polarisation reaches 1 per μm at 4.52 eV, and at 4.83 eV all of them do, a spread of 0.31 eV. The first polarisation lies along b and the last at 11° from a, 90° apart.", "Up to 11 eV, the mean ε₂, smoothed by 0.1 eV, has peaks of 1.1 at 5.7 eV and 5.8 at 9.3 eV.", "The remaining notes are on the crystal's structure and ground state.", "The crystal's relaxation moved far from the starting structure.", "The crystal lies 7 meV per atom above another structure of this formula, one from the Materials Project in space group Pc."]}, "run_times": {"this_property": ["HSE06 single point with band energies (11 atoms, 18 k-points, bands at 5 k-points): 19 s on 16 vCPUs (Intel Xeon).", "r²SCAN+rVV10 single point with independent-particle optics (11 atoms, 48 k-points, 12-point k-mesh for the optics, 102 bands, k·p interpolation between the k-points): 92 s on 4 vCPUs (Intel Xeon).", "r²SCAN+rVV10 single point with independent-particle optics (11 atoms, 48 k-points, 1 k-point for the optics, 29 empty bands): 51 s on 4 vCPUs (Intel Xeon).", "Together these used 15 vCPU-minutes."]}}